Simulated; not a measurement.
{"formula": "La3Ni7Cu2", "space_group": "R-3m", "property": "electric field gradients and quadrupole couplings", "method": {"name": "r²SCAN", "program": "our DFT code", "known_error": "In our tests on 74 crystals, 83 quadrupole couplings of various elements lay typically 10% from the measured ones, and within 25% four times in five, though small ones can be far off."}, "notes": ["The gradients are for atoms at rest. Vzz is the tensor's principal value of largest size. A coupling is the size of eQVzz/h, for the isotope's tabulated quadrupole moment Q (Stone, IAEA, INDC(NDS)-0833, 2021). A site's number counts its element's sites in the structure's order."], "caution": "Some of these results are doubtful; see the notes after them.", "values": {"sites": {"La1": {"Vzz_1e21_V_per_m2": 16.9, "asymmetry": 0.0, "isotope": "139La", "quadrupole_coupling_size_MHz": 84.3, "highest_NQR_line_MHz": 18.1}, "La2": {"Vzz_1e21_V_per_m2": -1.03, "asymmetry": 0.0, "isotope": "139La", "quadrupole_coupling_size_MHz": 5.11, "highest_NQR_line_MHz": 1.1}, "Ni1": {"Vzz_1e21_V_per_m2": -3.81, "asymmetry": 0.0, "isotope": "61Ni", "quadrupole_coupling_size_MHz": 14.9, "highest_NQR_line_MHz": 7.46}, "Ni2": {"Vzz_1e21_V_per_m2": -4.16, "asymmetry": 0.94, "isotope": "61Ni", "quadrupole_coupling_size_MHz": 16.3, "highest_NQR_line_MHz": 9.26}, "Cu": {"Vzz_1e21_V_per_m2": -5.48, "asymmetry": 0.0, "Vzz_axis": "along c", "isotope": "63Cu", "quadrupole_coupling_size_MHz": 29.2, "highest_NQR_line_MHz": 14.6}}}, "structure": {"cell": {"a": 5.076, "c": 24.708}, "sites": [["La", "3a", 0, 0, 0], ["La", "6c", 0, 0, 0.1381], ["Ni", "3b", 0, 0, 0.5], ["Ni", "18h", 0.1655, 0.8345, 0.4145], ["Cu", "6c", 0, 0, 0.3328]], "relaxed_in": "r²SCAN", "starting_structure": "a calculated one from the Alexandria database"}, "ground_state": {"method": "r²SCAN", "program": "our DFT code", "energy_above_hull_meV_per_atom": 2, "magnetic_order": "none"}, "notes_on_the_results": {"notes": ["By Löwdin's projections, Cu's d orbitals hold 9.70 electrons, and dxy + dx²−y² − (dxz + dyz)/2 − dz² is +0.02, with z along the axis of Vzz. These counts move charge from anions to cations, so they compare only between sites with like neighbours, and to about 0.03 electron. A positive imbalance makes Vzz more positive, but uneven p orbitals, which aren't counted, often outweigh it.", "The gradient at Ni1 and Ni2 is less sure than the known error says. In our repeats of gradients over 0.3 × 10²¹ V/m² that passed our other checks, our DFT code's and VASP's sizes differed by over a quarter at 17 of 48 sites of Ni and 12 of 44 of Ir, against 4% of all others.", "At La1, La2, Ni1 and Ni2, a coarser mesh of k-points may change the gradient by up to a quarter, or by 0.04 × 10²¹ V/m² where it is small.", "Where the asymmetry is near 1, Vzz's sign and axis say little."]}, "run_times": {"this_property": ["Our DFT code, r²SCAN single point with electric field gradients (12 atoms, 1,323 k-points): 19 s on 16 vCPUs (AMD EPYC).", "Our DFT code, r²SCAN single point with electric field gradients (12 atoms, 500 k-points): 38 s on 4 vCPUs (AMD EPYC).", "Our DFT code, r²SCAN single point (12 atoms, 500 k-points): 47 s on 4 vCPUs (AMD EPYC).", "Together these used 11 vCPU-minutes."]}}